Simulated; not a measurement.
{"material": "amorphous Sr₀.₉Hf₀.₁O₁.₁ on Ge", "family": "amorphous insulators on silicon, germanium and other cubic channels", "design": {"channel": "Ge", "host": "Sr", "guest": "Hf", "share": 0.1, "nitrogen": 0}, "what": "one periodic stack of amorphous Sr₀.₉Hf₀.₁O₁.₁ and Ge(001), with two interfaces", "formula": "Hf6Sr53Ge88O81", "method": "A stack is periodic, with two abrupt interfaces on Ge(001), and has no native oxide, interlayer, hydrogen or fixed charge. The insulator has just enough extra anions to take the electrons of the faces' cut bonds. The insulator was melted and quenched between the faces by the learned potential PET-MAD, with every mass set to 25 u, under restraints that keep the channel whole, its back bonds free of anions, the anions apart and the film unpolarised. Then r²SCAN relaxed it for up to about eight steps at one k-point, with the channel's inner planes held, and lined up the two sides by the potentials at their atoms. The insulator's edges are medians over 6 cells of the glass alone, which PET-MAD quenched and r²SCAN relaxed. They are from PBE0 with 1/ε∞ of exact exchange, in one snapshot of PET-MAD's zero-point and 300 K vibrations. The channel's edges are HSE06's at r²SCAN's lattice, with the valence edge raised as spin–orbit coupling raises r²SCAN's. The code is our DFT code, but for the channel's lattice and spin–orbit shift and the glass's ε∞, which are VASP's.", "check_against_measurements": {"summary": "This method failed its check, against internal photoemission from one group on 12 channels and photoemission from seven groups on silicon. Between channels, a change in the insulator's conduction edge over the channel's valence edge was 0.68 eV off (root mean square), where 0.5 was allowed and predicting no change gives 0.70. A change of insulator was 0.69 eV off for electrons, against 0.64, and 0.87 for holes, against 0.92. Without silica, both were about twice as far off as predicting no change. Against internal photoemission, the conduction edges of insulators other than silica lay 0.5 eV too low on silicon, on average, and 0.5 eV too high on germanium. Barriers for holes were 0.7 eV too high on average, and Al₂O₃'s and HfO₂'s on silicon 0.9 to 2.3 eV too high. Nine of the alloy channels weren't compared, SiGe among them. The channel's gap, which the barrier for electrons subtracts, is unchecked, as are the density, the permittivity and the bonds.", "properties": {}}, "caveats": ["The potential feels no long-range field, and it sets where the ions near the interface end up, and so the interface's dipole. Melting eight pairs again in r²SCAN moved their mean barriers by up to 0.7 eV, and the standard errors leave that out.", "A stack has a gap if r²SCAN gives it over 0.3 eV at its one k-point. The others are averaged in, and the mean is unsound if they are the majority.", "By our own rule, a cell is partly crystallised if its cations' strongest Bragg peak is over half a perfect crystal's. Glassy ones have 0.15 to 0.4 of it, and some lie between.", "The hybrid's gaps of these glasses can miss those of real films by about 2 eV either way. Silica's is 9.9 eV against a measured 8.9 (Afanas'ev and Stesmans, 2000)."], "this_stack": {"electron_barrier_ev": 1.867, "hole_barrier_ev": 1.863, "r2scan_gap_at_one_k_point_ev": 0.793}, "mean_of_all_stacks": {"electron_barrier_ev": 1.905, "hole_barrier_ev": 1.825, "percent_with_a_gap": 90.0}, "partly_crystallised": false, "strongest_bragg_peak_of_the_cations": 0.252, "mean_atom_of_the_channel_faces": {"bonds_to_insulator_anions": 2.062, "bonds_to_insulator_cations": 0.0, "bonds_along_the_face": 0.0, "share_with_under_four_bonds": 0.0}, "largest_force_left_ev_angstrom": 0.246, "quench_ps": 13.8, "structure_from_learned_potential": {"lattice_angstrom": [[11.361, 0.0, 0.0], [0.0, 11.361, 0.0], [0.0, 0.0, 37.652]], "sites_fractional": [["Ge", 0.9752, 0.9864, 0.3752], ["Ge", 0.2704, 0.2679, 0.3806], ["Ge", 0.9845, 0.4847, 0.3761], ["Ge", 0.2737, 0.7726, 0.3782], ["Ge", 0.5004, 0.9808, 0.3788], ["Ge", 0.7617, 0.2643, 0.3776], ["Ge", 0.4825, 0.4898, 0.3947], ["Ge", 0.7689, 0.7689, 0.3696], ["Ge", 0.1301, 0.3737, 0.3408], ["Ge", 0.3848, 0.1295, 0.3427], ["Ge", 0.1298, 0.8794, 0.3407], ["Ge", 0.3841, 0.6184, 0.3441], ["Ge", 0.6138, 0.3852, 0.3441], ["Ge", 0.8721, 0.1296, 0.3382], ["Ge", 0.6234, 0.8757, 0.3358], ["Ge", 0.8818, 0.6246, 0.3369], ["Ge", 0.0032, 0.251, 0.3021], ["Ge", 0.2536, 0.0065, 0.3034], ["Ge", 0.0072, 0.7538, 0.3017], ["Ge", 0.2531, 0.504, 0.3036], ["Ge", 0.5051, 0.254, 0.3032], ["Ge", 0.7498, 0.0038, 0.3008], ["Ge", 0.496, 0.7446, 0.3021], ["Ge", 0.746, 0.4976, 0.3029], ["Ge", 0.125, 0.125, 0.264], ["Ge", 0.375, 0.375, 0.264], ["Ge", 0.125, 0.625, 0.264], ["Ge", 0.375, 0.875, 0.264], ["Ge", 0.625, 0.125, 0.264], ["Ge", 0.875, 0.375, 0.264], ["Ge", 0.625, 0.625, 0.264], ["Ge", 0.875, 0.875, 0.264], ["Ge", 0.0, 0.0, 0.2263], ["Ge", 0.25, 0.25, 0.2263], ["Ge", 0.0, 0.5, 0.2263], ["Ge", 0.25, 0.75, 0.2263], ["Ge", 0.5, 0.0, 0.2263], ["Ge", 0.75, 0.25, 0.2263], ["Ge", 0.5, 0.5, 0.2263], ["Ge", 0.75, 0.75, 0.2263], ["Ge", 0.125, 0.375, 0.1886], ["Ge", 0.375, 0.125, 0.1886], ["Ge", 0.125, 0.875, 0.1886], ["Ge", 0.375, 0.625, 0.1886], ["Ge", 0.625, 0.375, 0.1886], ["Ge", 0.875, 0.125, 0.1886], ["Ge", 0.625, 0.875, 0.1886], ["Ge", 0.875, 0.625, 0.1886], ["Ge", 0.0, 0.25, 0.1509], ["Ge", 0.25, 0.0, 0.1509], ["Ge", 0.0, 0.75, 0.1509], ["Ge", 0.25, 0.5, 0.1509], ["Ge", 0.5, 0.25, 0.1509], ["Ge", 0.75, 0.0, 0.1509], ["Ge", 0.5, 0.75, 0.1509], ["Ge", 0.75, 0.5, 0.1509], ["Ge", 0.125, 0.125, 0.1131], ["Ge", 0.375, 0.375, 0.1131], ["Ge", 0.125, 0.625, 0.1131], ["Ge", 0.375, 0.875, 0.1131], ["Ge", 0.625, 0.125, 0.1131], ["Ge", 0.875, 0.375, 0.1131], ["Ge", 0.625, 0.625, 0.1131], ["Ge", 0.875, 0.875, 0.1131], ["Ge", 0.9997, 0.9992, 0.075], ["Ge", 0.2622, 0.2431, 0.075], ["Ge", 0.9988, 0.4972, 0.0756], ["Ge", 0.2506, 0.7507, 0.0731], ["Ge", 0.5073, 0.9912, 0.073], ["Ge", 0.7499, 0.2501, 0.0745], ["Ge", 0.4948, 0.499, 0.0736], ["Ge", 0.7549, 0.7465, 0.0743], ["Ge", 0.135, 0.3744, 0.0417], ["Ge", 0.3828, 0.1142, 0.0342], ["Ge", 0.1182, 0.8729, 0.0359], ["Ge", 0.3753, 0.627, 0.0333], ["Ge", 0.607, 0.357, 0.0369], ["Ge", 0.887, 0.1345, 0.0373], ["Ge", 0.6405, 0.8699, 0.0334], ["Ge", 0.8679, 0.6106, 0.0363], ["Ge", 0.0392, 0.2414, 0.0008], ["Ge", 0.2315, 0.0133, 0.9992], ["Ge", 0.004, 0.7263, 0.9989], ["Ge", 0.2208, 0.5143, 0.0002], ["Ge", 0.5261, 0.2055, 0.9922], ["Ge", 0.7638, 0.0196, 0.9979], ["Ge", 0.535, 0.719, 0.9963], ["Ge", 0.7237, 0.4844, 0.0006], ["Sr", 0.4845, 0.5004, 0.4866], ["Sr", 0.5731, 0.5236, 0.751], ["O", 0.7709, 0.4096, 0.963], ["O", 0.0908, 0.395, 0.7448], ["Sr", 0.9911, 0.9074, 0.7855], ["Sr", 0.0881, 0.0396, 0.6236], ["O", 0.2154, 0.644, 0.6143], ["Sr", 0.5182, 0.3565, 0.6518], ["O", 0.4652, 0.8763, 0.616], ["Sr", 0.953, 0.7183, 0.8645], ["O", 0.494, 0.1922, 0.8543], ["Sr", 0.0785, 0.4478, 0.617], ["O", 0.5732, 0.7473, 0.7708], ["O", 0.9172, 0.9465, 0.6438], ["O", 0.257, 0.4373, 0.9613], ["O", 0.7223, 0.358, 0.6442], ["Sr", 0.4516, 0.4462, 0.936], ["Sr", 0.5271, 0.2278, 0.4375], ["Sr", 0.2469, 0.7796, 0.5199], ["O", 0.1852, 0.8943, 0.5789], ["Sr", 0.7885, 0.0021, 0.442], ["O", 0.2043, 0.7597, 0.4197], ["O", 0.1868, 0.3682, 0.5635], ["Sr", 0.7121, 0.3778, 0.5832], ["Sr", 0.9542, 0.4184, 0.8527], ["O", 0.5676, 0.0001, 0.4211], ["Sr", 0.3387, 0.5191, 0.5714], ["Sr", 0.3942, 0.0618, 0.8088], ["O", 0.4295, 0.5984, 0.4259], ["O", 0.3837, 0.726, 0.5646], ["Sr", 0.4106, 0.1879, 0.7234], ["O", 0.2786, 0.5716, 0.5007], ["O", 0.9986, 0.0445, 0.4185], ["Sr", 0.8286, 0.4936, 0.678], ["Sr", 0.7673, 0.5314, 0.4367], ["Sr", 0.9716, 0.1206, 0.852], ["Sr", 0.9414, 0.5265, 0.9421], ["O", 0.8405, 0.5414, 0.8891], ["O", 0.7068, 0.7072, 0.4077], ["Sr", 0.4826, 0.0865, 0.6007], ["O", 0.6214, 0.5907, 0.9816], ["Sr", 0.0657, 0.9266, 0.9315], ["Sr", 0.1404, 0.2219, 0.7801], ["Sr", 0.2216, 0.559, 0.4396], ["Sr", 0.5789, 0.7098, 0.5904], ["O", 0.7507, 0.2066, 0.4213], ["O", 0.947, 0.6494, 0.6553], ["O", 0.453, 0.5383, 0.8814], ["O", 0.94, 0.5755, 0.8097], ["Hf", 0.418, 0.1424, 0.8982], ["O", 0.7743, 0.1488, 0.8713], ["O", 0.975, 0.0707, 0.5697], ["Sr", 0.2942, 0.4602, 0.7372], ["Sr", 0.6511, 0.5834, 0.8647], ["O", 0.1757, 0.1617, 0.7157], ["O", 0.7648, 0.787, 0.5735], ["Sr", 0.6558, 0.9775, 0.8572], ["Sr", 0.7805, 0.0019, 0.5669], ["O", 0.4441, 0.2961, 0.4886], ["O", 0.4248, 0.9601, 0.7437], ["O", 0.216, 0.0058, 0.4929], ["Sr", 0.2548, 0.2335, 0.5038], ["O", 0.1273, 0.123, 0.9819], ["O", 0.657, 0.6361, 0.4815], ["O", 0.384, 0.8815, 0.3946], ["O", 0.0327, 0.7297, 0.5246], ["O", 0.1099, 0.6151, 0.984], ["Sr", 0.7691, 0.6725, 0.7875], ["Sr", 0.4173, 0.3874, 0.8307], ["O", 0.589, 0.4291, 0.4252], ["O", 0.6621, 0.1317, 0.9823], ["O", 0.463, 0.1409, 0.6594], ["O", 0.0126, 0.9278, 0.8685], ["Sr", 0.8623, 0.8283, 0.6961], ["O", 0.6321, 0.4489, 0.8098], ["O", 0.347, 0.2542, 0.7816], ["Sr", 0.8878, 0.401, 0.7619], ["O", 0.8262, 0.9449, 0.5005], ["O", 0.7673, 0.5601, 0.7341], ["O", 0.9402, 0.7526, 0.9563], ["O", 0.0353, 0.2429, 0.6436], ["O", 0.0309, 0.2546, 0.8942], ["Sr", 0.3675, 0.7484, 0.7826], ["O", 0.5333, 0.4928, 0.5939], ["Sr", 0.2105, 0.9334, 0.7183], ["O", 0.2148, 0.2026, 0.4194], ["O", 0.7382, 0.7839, 0.8706], ["Sr", 0.7302, 0.8176, 0.9332], ["Sr", 0.0363, 0.9513, 0.5231], ["Sr", 0.2055, 0.9848, 0.433], ["Hf", 0.1911, 0.9029, 0.8502], ["Sr", 0.3832, 0.8556, 0.9137], ["O", 0.6609, 0.9251, 0.7063], ["O", 0.3102, 0.2987, 0.8998], ["O", 0.157, 0.0268, 0.8084], ["O", 0.0433, 0.8193, 0.7317], ["O", 0.5268, 0.0079, 0.9067], ["O", 0.0571, 0.3164, 0.4914], ["O", 0.4823, 0.2371, 0.9485], ["Sr", 0.107, 0.6245, 0.7734], ["Sr", 0.0057, 0.2636, 0.4348], ["O", 0.266, 0.9442, 0.96], ["O", 0.1683, 0.4362, 0.6761], ["O", 0.3644, 0.3786, 0.4014], ["O", 0.8623, 0.8814, 0.3892], ["O", 0.7918, 0.8703, 0.7694], ["Sr", 0.1529, 0.6661, 0.6782], ["Sr", 0.5455, 0.7669, 0.4419], ["Sr", 0.2618, 0.6163, 0.8633], ["O", 0.287, 0.0403, 0.8809], ["O", 0.4773, 0.3899, 0.712], ["O", 0.3583, 0.851, 0.8388], ["Hf", 0.6225, 0.912, 0.7574], ["Hf", 0.0807, 0.2974, 0.6947], ["Sr", 0.9553, 0.7652, 0.6039], ["O", 0.1863, 0.7917, 0.8939], ["O", 0.1121, 0.4872, 0.8954], ["Sr", 0.8068, 0.2146, 0.9307], ["O", 0.6681, 0.1616, 0.5888], ["O", 0.0187, 0.5093, 0.4211], ["O", 0.9211, 0.2586, 0.8063], ["O", 0.9066, 0.3044, 0.7036], ["Hf", 0.1548, 0.3419, 0.9195], ["O", 0.8695, 0.3783, 0.3893], ["O", 0.9176, 0.4477, 0.5689], ["Sr", 0.8234, 0.1767, 0.6548], ["Sr", 0.6908, 0.2363, 0.8195], ["Sr", 0.8153, 0.7376, 0.5153], ["O", 0.2745, 0.6702, 0.73], ["Sr", 0.0719, 0.5137, 0.5236], ["O", 0.0193, 0.3244, 0.9617], ["Hf", 0.2953, 0.8034, 0.6076], ["Sr", 0.0016, 0.2647, 0.5525], ["O", 0.5251, 0.775, 0.9538], ["O", 0.6104, 0.0428, 0.7942], ["Sr", 0.4748, 0.931, 0.6778], ["O", 0.1245, 0.772, 0.8183], ["O", 0.299, 0.545, 0.8018], ["O", 0.2492, 0.8685, 0.6575], ["O", 0.8338, 0.9969, 0.9564]]}, "structure_after_r2scan": {"lattice_angstrom": [[11.361, 0.0, 0.0], [0.0, 11.361, 0.0], [0.0, 0.0, 37.652]], "sites_fractional": [["Ge", 0.9743, 0.9885, 0.3736], ["Ge", 0.2684, 0.2695, 0.38], ["Ge", 0.9825, 0.4841, 0.3757], ["Ge", 0.2698, 0.775, 0.3775], ["Ge", 0.4961, 0.981, 0.3778], ["Ge", 0.7602, 0.2666, 0.3769], ["Ge", 0.4794, 0.4916, 0.3936], ["Ge", 0.7669, 0.7697, 0.3699], ["Ge", 0.1278, 0.3741, 0.3401], ["Ge", 0.3838, 0.1318, 0.3422], ["Ge", 0.1288, 0.8818, 0.34], ["Ge", 0.3811, 0.6199, 0.3443], ["Ge", 0.6126, 0.386, 0.344], ["Ge", 0.8697, 0.1308, 0.3376], ["Ge", 0.6221, 0.8755, 0.3356], ["Ge", 0.8796, 0.6254, 0.3373], ["Ge", 0.0021, 0.2505, 0.3014], ["Ge", 0.254, 0.0069, 0.3027], ["Ge", 0.006, 0.7534, 0.3015], ["Ge", 0.2528, 0.504, 0.303], ["Ge", 0.5059, 0.2548, 0.3024], ["Ge", 0.7489, 0.003, 0.3003], ["Ge", 0.4949, 0.7443, 0.3017], ["Ge", 0.7463, 0.4968, 0.3026], ["Ge", 0.125, 0.125, 0.264], ["Ge", 0.375, 0.375, 0.264], ["Ge", 0.125, 0.625, 0.264], ["Ge", 0.375, 0.875, 0.264], ["Ge", 0.625, 0.125, 0.264], ["Ge", 0.875, 0.375, 0.264], ["Ge", 0.625, 0.625, 0.264], ["Ge", 0.875, 0.875, 0.264], ["Ge", 0.0, 0.0, 0.2263], ["Ge", 0.25, 0.25, 0.2263], ["Ge", 0.0, 0.5, 0.2263], ["Ge", 0.25, 0.75, 0.2263], ["Ge", 0.5, 0.0, 0.2263], ["Ge", 0.75, 0.25, 0.2263], ["Ge", 0.5, 0.5, 0.2263], ["Ge", 0.75, 0.75, 0.2263], ["Ge", 0.125, 0.375, 0.1886], ["Ge", 0.375, 0.125, 0.1886], ["Ge", 0.125, 0.875, 0.1886], ["Ge", 0.375, 0.625, 0.1886], ["Ge", 0.625, 0.375, 0.1886], ["Ge", 0.875, 0.125, 0.1886], ["Ge", 0.625, 0.875, 0.1886], ["Ge", 0.875, 0.625, 0.1886], ["Ge", 0.0, 0.25, 0.1509], ["Ge", 0.25, 0.0, 0.1509], ["Ge", 0.0, 0.75, 0.1509], ["Ge", 0.25, 0.5, 0.1509], ["Ge", 0.5, 0.25, 0.1509], ["Ge", 0.75, 0.0, 0.1509], ["Ge", 0.5, 0.75, 0.1509], ["Ge", 0.75, 0.5, 0.1509], ["Ge", 0.125, 0.125, 0.1131], ["Ge", 0.375, 0.375, 0.1131], ["Ge", 0.125, 0.625, 0.1131], ["Ge", 0.375, 0.875, 0.1131], ["Ge", 0.625, 0.125, 0.1131], ["Ge", 0.875, 0.375, 0.1131], ["Ge", 0.625, 0.625, 0.1131], ["Ge", 0.875, 0.875, 0.1131], ["Ge", 0.9958, 0.003, 0.0756], ["Ge", 0.2602, 0.2453, 0.0759], ["Ge", 0.9982, 0.4978, 0.0766], ["Ge", 0.2499, 0.7514, 0.0743], ["Ge", 0.5044, 0.9944, 0.0737], ["Ge", 0.7479, 0.2516, 0.0748], ["Ge", 0.4933, 0.5012, 0.0744], ["Ge", 0.7514, 0.749, 0.0749], ["Ge", 0.1324, 0.3745, 0.0425], ["Ge", 0.3794, 0.1186, 0.0353], ["Ge", 0.1169, 0.8755, 0.0385], ["Ge", 0.3735, 0.6284, 0.034], ["Ge", 0.6061, 0.3624, 0.0379], ["Ge", 0.8809, 0.1356, 0.0367], ["Ge", 0.6342, 0.873, 0.0341], ["Ge", 0.8658, 0.6115, 0.0383], ["Ge", 0.0372, 0.2422, 0.0016], ["Ge", 0.2292, 0.0123, 0.0019], ["Ge", 0.0022, 0.7301, 0.0032], ["Ge", 0.2173, 0.5168, 0.0021], ["Ge", 0.5178, 0.2177, 0.9935], ["Ge", 0.7498, 0.0236, 0.9982], ["Ge", 0.5301, 0.7245, 0.9966], ["Ge", 0.7226, 0.4904, 0.0021], ["Sr", 0.4811, 0.5, 0.4853], ["Sr", 0.5671, 0.5423, 0.752], ["O", 0.7714, 0.4165, 0.9647], ["O", 0.0797, 0.4199, 0.7469], ["Sr", 0.9809, 0.9523, 0.781], ["Sr", 0.0787, 0.0497, 0.6246], ["O", 0.2095, 0.6538, 0.6128], ["Sr", 0.5097, 0.3823, 0.6537], ["O", 0.4602, 0.8945, 0.616], ["Sr", 0.9343, 0.7492, 0.8629], ["O", 0.4785, 0.211, 0.8554], ["Sr", 0.0954, 0.4385, 0.617], ["O", 0.5683, 0.7705, 0.7716], ["O", 0.8871, 0.996, 0.6433], ["O", 0.2494, 0.4489, 0.9617], ["O", 0.7138, 0.3916, 0.6476], ["Sr", 0.4424, 0.4674, 0.9353], ["Sr", 0.5207, 0.2289, 0.4367], ["Sr", 0.2389, 0.7916, 0.5197], ["O", 0.1783, 0.9007, 0.578], ["Sr", 0.7853, 0.0035, 0.4387], ["O", 0.2022, 0.7615, 0.4191], ["O", 0.1863, 0.3686, 0.5613], ["Sr", 0.7128, 0.3998, 0.5868], ["Sr", 0.9276, 0.4427, 0.8562], ["O", 0.5614, 0.0039, 0.42], ["Sr", 0.3359, 0.5331, 0.5687], ["Sr", 0.3817, 0.086, 0.8089], ["O", 0.4282, 0.6005, 0.4252], ["O", 0.3797, 0.7401, 0.564], ["Sr", 0.3922, 0.2113, 0.7239], ["O", 0.2759, 0.5786, 0.5004], ["O", 0.9985, 0.0484, 0.4163], ["Sr", 0.8351, 0.5168, 0.6795], ["Sr", 0.7632, 0.5356, 0.4363], ["Sr", 0.9569, 0.1397, 0.8539], ["Sr", 0.9361, 0.5413, 0.944], ["O", 0.8236, 0.5835, 0.8943], ["O", 0.7065, 0.7163, 0.4093], ["Sr", 0.4899, 0.1087, 0.6015], ["O", 0.6265, 0.6024, 0.9835], ["Sr", 0.064, 0.9318, 0.935], ["Sr", 0.1301, 0.2522, 0.7839], ["Sr", 0.2218, 0.5618, 0.4388], ["Sr", 0.5737, 0.7239, 0.59], ["O", 0.745, 0.2092, 0.4201], ["O", 0.9386, 0.6825, 0.6556], ["O", 0.4406, 0.5661, 0.8817], ["O", 0.9253, 0.5964, 0.8121], ["Hf", 0.4032, 0.1636, 0.8997], ["O", 0.7597, 0.1736, 0.874], ["O", 0.9767, 0.0845, 0.5695], ["Sr", 0.2801, 0.4894, 0.7388], ["Sr", 0.6367, 0.6106, 0.8625], ["O", 0.1654, 0.1837, 0.7203], ["O", 0.7673, 0.7885, 0.5741], ["Sr", 0.6402, 0.0008, 0.8599], ["Sr", 0.7932, 0.0033, 0.5857], ["O", 0.4366, 0.2965, 0.4881], ["O", 0.4189, 0.9802, 0.7442], ["O", 0.2085, 0.0062, 0.4924], ["Sr", 0.248, 0.233, 0.5058], ["O", 0.1218, 0.1195, 0.9848], ["O", 0.6513, 0.6363, 0.4812], ["O", 0.381, 0.8817, 0.3937], ["O", 0.0255, 0.7304, 0.5262], ["O", 0.1052, 0.6181, 0.9882], ["Sr", 0.7676, 0.7046, 0.7849], ["Sr", 0.4062, 0.4095, 0.8314], ["O", 0.586, 0.4309, 0.4241], ["O", 0.6506, 0.1397, 0.9839], ["O", 0.4594, 0.1645, 0.66], ["O", 0.0038, 0.9515, 0.875], ["Sr", 0.855, 0.8554, 0.69], ["O", 0.6189, 0.4677, 0.8112], ["O", 0.3358, 0.2816, 0.7828], ["Sr", 0.877, 0.4227, 0.7639], ["O", 0.83, 0.9437, 0.4949], ["O", 0.7606, 0.5798, 0.7347], ["O", 0.9391, 0.7612, 0.9614], ["O", 0.0334, 0.256, 0.6469], ["O", 0.0161, 0.2793, 0.8945], ["Sr", 0.3635, 0.7704, 0.7848], ["O", 0.5278, 0.507, 0.5931], ["Sr", 0.2105, 0.9275, 0.7188], ["O", 0.2134, 0.2036, 0.4187], ["O", 0.7209, 0.8085, 0.8709], ["Sr", 0.7304, 0.8018, 0.9338], ["Sr", 0.0234, 0.9597, 0.5227], ["Sr", 0.2013, 0.9864, 0.4322], ["Hf", 0.1746, 0.929, 0.8519], ["Sr", 0.3787, 0.871, 0.9134], ["O", 0.6563, 0.9495, 0.7081], ["O", 0.3009, 0.3258, 0.8991], ["O", 0.1386, 0.0609, 0.814], ["O", 0.0237, 0.8425, 0.7307], ["O", 0.5106, 0.0319, 0.909], ["O", 0.0479, 0.3188, 0.4917], ["O", 0.4682, 0.2563, 0.9511], ["Sr", 0.0907, 0.6561, 0.7745], ["Sr", 0.0053, 0.2662, 0.434], ["O", 0.2641, 0.9399, 0.9635], ["O", 0.1562, 0.4558, 0.6784], ["O", 0.3612, 0.3809, 0.4006], ["O", 0.8644, 0.8815, 0.3873], ["O", 0.7798, 0.9076, 0.7755], ["Sr", 0.1407, 0.6807, 0.6764], ["Sr", 0.5394, 0.77, 0.4421], ["Sr", 0.2449, 0.634, 0.8646], ["O", 0.2697, 0.0616, 0.886], ["O", 0.4606, 0.415, 0.7136], ["O", 0.3426, 0.8832, 0.8384], ["Hf", 0.6126, 0.9388, 0.759], ["Hf", 0.0708, 0.3149, 0.698], ["Sr", 0.9607, 0.7153, 0.5935], ["O", 0.1805, 0.8086, 0.8941], ["O", 0.0973, 0.5072, 0.8974], ["Sr", 0.8021, 0.2197, 0.9332], ["O", 0.6807, 0.1819, 0.5954], ["O", 0.0211, 0.5077, 0.4204], ["O", 0.9058, 0.2843, 0.8096], ["O", 0.8978, 0.3214, 0.7065], ["Hf", 0.1442, 0.36, 0.9193], ["O", 0.8667, 0.3807, 0.3893], ["O", 0.9288, 0.4776, 0.5737], ["Sr", 0.8102, 0.2008, 0.6583], ["Sr", 0.6764, 0.2557, 0.8209], ["Sr", 0.8069, 0.7493, 0.5137], ["O", 0.2555, 0.7084, 0.7314], ["Sr", 0.0737, 0.5175, 0.5221], ["O", 0.0192, 0.327, 0.963], ["Hf", 0.2904, 0.8161, 0.607], ["Sr", 0.9862, 0.2773, 0.5522], ["O", 0.5165, 0.7739, 0.9535], ["O", 0.5941, 0.068, 0.7958], ["Sr", 0.4727, 0.9558, 0.6781], ["O", 0.0995, 0.8089, 0.8179], ["O", 0.2878, 0.5729, 0.8025], ["O", 0.2386, 0.8802, 0.6564], ["O", 0.8158, 0.9956, 0.9571]]}, "definitions": "The barrier for holes is the channel's valence edge less the insulator's, and that for electrons is the insulator's conduction edge less the channel's. By our own rule, the glass's valence edge passes over one filled level for every 20 anions, which in oxides usually puts it 0.2 to 0.7 eV under the highest, and with nitrogen can put it further. Its conduction edge passes over up to as many empty levels that are spread over fewer than ten atoms.", "run_times": ["r²SCAN and HSE06 on the channel's crystal in our DFT code (8 atoms): 44 s on 16 vCPUs (Intel Xeon).", "melt, quench and vibrations of the glass with PET-MAD, 6 runs (101 atoms): 1,676 to 2,300 s each on 4 vCPUs (AMD EPYC).", "r²SCAN relaxation of the glass in our DFT code, 6 runs (101 atoms): 177 to 841 s each on 16 vCPUs (AMD EPYC, Intel Xeon).", "levels of the glass in our DFT code, once with HSE06 and twice with dielectric-dependent PBE0, 6 runs (101 atoms): 343 to 784 s each on 16 vCPUs (AMD EPYC).", "melt and quench of the insulator on the channel with PET-MAD, 10 runs (228 atoms): 1,097 to 1,557 s each on 16 vCPUs (AMD EPYC).", "r²SCAN relaxation of the stack in our DFT code, 10 runs (228 atoms): 439 to 788 s each on 16 vCPUs (AMD EPYC, Intel Xeon)."]}